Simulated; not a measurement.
{"formula": "Cs4(HSeO4)(HSO4)3", "space_group": "P1", "property": "electric field gradients and quadrupole couplings", "method": {"name": "r²SCAN", "program": "dft", "known_error": "In our tests on 74 crystals, 83 quadrupole couplings of various elements lay typically 10% from the measured ones, and within 25% four times in five, though small ones can be far off."}, "notes": ["The gradients are for atoms at rest. Vzz is the tensor's principal value of largest size. A coupling is the size of eQVzz/h, for the isotope's tabulated quadrupole moment Q (Stone, IAEA, INDC(NDS)-0833, 2021). A site's number counts its element's sites in the structure's order.", "Our tests had no ²H. Where water or a CH₃, NH₃ or NH₄ group turns, a measured coupling is an average, and can be far smaller.", "The remaining notes are on the crystal's structure and ground state.", "The gap in r²SCAN is typically 20 to 30% too narrow, by our tests."], "caution": "Some of these results are doubtful; see the notes after them.", "values": {"sites": {"Cs1": {"Vzz_1e21_V_per_m2": 2.29, "asymmetry": 0.63, "isotope": "133Cs", "quadrupole_coupling_size_MHz": 0.19, "highest_NQR_line_MHz": 0.039}, "Cs2": {"Vzz_1e21_V_per_m2": -2.41, "asymmetry": 0.25, "isotope": "133Cs", "quadrupole_coupling_size_MHz": 0.2, "highest_NQR_line_MHz": 0.043}, "Cs3": {"Vzz_1e21_V_per_m2": -2.46, "asymmetry": 0.63, "isotope": "133Cs", "quadrupole_coupling_size_MHz": 0.204, "highest_NQR_line_MHz": 0.042}, "Cs4": {"Vzz_1e21_V_per_m2": -2.62, "asymmetry": 0.89, "isotope": "133Cs", "quadrupole_coupling_size_MHz": 0.217, "highest_NQR_line_MHz": 0.043}, "H1": {"Vzz_1e21_V_per_m2": 2.58, "asymmetry": 0.15, "isotope": "2H", "quadrupole_coupling_size_MHz": 0.178, "highest_NQR_line_MHz": 0.14}, "H2": {"Vzz_1e21_V_per_m2": 2.43, "asymmetry": 0.17, "isotope": "2H", "quadrupole_coupling_size_MHz": 0.168, "highest_NQR_line_MHz": 0.133}, "H3": {"Vzz_1e21_V_per_m2": 2.6, "asymmetry": 0.15, "isotope": "2H", "quadrupole_coupling_size_MHz": 0.18, "highest_NQR_line_MHz": 0.142}, "H4": {"Vzz_1e21_V_per_m2": 2.48, "asymmetry": 0.15, "isotope": "2H", "quadrupole_coupling_size_MHz": 0.171, "highest_NQR_line_MHz": 0.135}, "Se": {"Vzz_1e21_V_per_m2": 10.8, "asymmetry": 0.31}, "S1": {"Vzz_1e21_V_per_m2": 5.64, "asymmetry": 0.25, "isotope": "33S", "quadrupole_coupling_size_MHz": 9.47, "highest_NQR_line_MHz": 4.79}, "S2": {"Vzz_1e21_V_per_m2": 5.51, "asymmetry": 0.3, "isotope": "33S", "quadrupole_coupling_size_MHz": 9.24, "highest_NQR_line_MHz": 4.69}, "S3": {"Vzz_1e21_V_per_m2": 5.67, "asymmetry": 0.29, "isotope": "33S", "quadrupole_coupling_size_MHz": 9.52, "highest_NQR_line_MHz": 4.83}, "O1": {"Vzz_1e21_V_per_m2": 12.8, "asymmetry": 0.13, "Vzz_axis": "towards a neighbouring S", "isotope": "17O", "quadrupole_coupling_size_MHz": 7.93, "highest_NQR_line_MHz": 2.37}, "O2": {"Vzz_1e21_V_per_m2": 12.7, "asymmetry": 0.12, "Vzz_axis": "towards a neighbouring S", "isotope": "17O", "quadrupole_coupling_size_MHz": 7.88, "highest_NQR_line_MHz": 2.36}, "O3": {"Vzz_1e21_V_per_m2": 14.6, "asymmetry": 0.9, "Vzz_axis": "at 47° to the line to its nearest atom, an H", "isotope": "17O", "quadrupole_coupling_size_MHz": 9.04, "highest_NQR_line_MHz": 2.43}, "O4": {"Vzz_1e21_V_per_m2": 13.3, "asymmetry": 0.09, "Vzz_axis": "towards a neighbouring S", "isotope": "17O", "quadrupole_coupling_size_MHz": 8.2, "highest_NQR_line_MHz": 2.46}, "O5": {"Vzz_1e21_V_per_m2": 13.3, "asymmetry": 0.05, "Vzz_axis": "towards a neighbouring S", "isotope": "17O", "quadrupole_coupling_size_MHz": 8.21, "highest_NQR_line_MHz": 2.46}, "O6": {"Vzz_1e21_V_per_m2": 14.5, "asymmetry": 0.97, "Vzz_axis": "at 53° to the line to its nearest atom, an H", "isotope": "17O", "quadrupole_coupling_size_MHz": 8.95, "highest_NQR_line_MHz": 2.38}, "O7": {"Vzz_1e21_V_per_m2": 12.8, "asymmetry": 0.13, "Vzz_axis": "towards a neighbouring S", "isotope": "17O", "quadrupole_coupling_size_MHz": 7.89, "highest_NQR_line_MHz": 2.36}, "O8": {"Vzz_1e21_V_per_m2": 17.7, "asymmetry": 0.09, "Vzz_axis": "towards a neighbouring Se", "isotope": "17O", "quadrupole_coupling_size_MHz": 11.0, "highest_NQR_line_MHz": 3.29}, "O9": {"Vzz_1e21_V_per_m2": 12.8, "asymmetry": 0.13, "Vzz_axis": "towards a neighbouring S", "isotope": "17O", "quadrupole_coupling_size_MHz": 7.91, "highest_NQR_line_MHz": 2.37}, "O10": {"Vzz_1e21_V_per_m2": 14.6, "asymmetry": 0.92, "Vzz_axis": "at 47° to the line to its nearest atom, an H", "isotope": "17O", "quadrupole_coupling_size_MHz": 9.02, "highest_NQR_line_MHz": 2.42}, "O11": {"Vzz_1e21_V_per_m2": 17.6, "asymmetry": 0.09, "Vzz_axis": "towards a neighbouring Se", "isotope": "17O", "quadrupole_coupling_size_MHz": 10.9, "highest_NQR_line_MHz": 3.26}, "O12": {"Vzz_1e21_V_per_m2": 17.3, "asymmetry": 0.06, "Vzz_axis": "towards a neighbouring Se", "isotope": "17O", "quadrupole_coupling_size_MHz": 10.7, "highest_NQR_line_MHz": 3.2}, "O13": {"Vzz_1e21_V_per_m2": 13.3, "asymmetry": 0.06, "Vzz_axis": "towards a neighbouring S", "isotope": "17O", "quadrupole_coupling_size_MHz": 8.21, "highest_NQR_line_MHz": 2.46}, "O14": {"Vzz_1e21_V_per_m2": 14.6, "asymmetry": 0.9, "Vzz_axis": "at 48° to the line to its nearest atom, an H", "isotope": "17O", "quadrupole_coupling_size_MHz": 9.02, "highest_NQR_line_MHz": 2.42}, "O15": {"Vzz_1e21_V_per_m2": 12.8, "asymmetry": 0.13, "Vzz_axis": "towards a neighbouring S", "isotope": "17O", "quadrupole_coupling_size_MHz": 7.91, "highest_NQR_line_MHz": 2.36}, "O16": {"Vzz_1e21_V_per_m2": 12.8, "asymmetry": 0.13, "Vzz_axis": "towards a neighbouring S", "isotope": "17O", "quadrupole_coupling_size_MHz": 7.92, "highest_NQR_line_MHz": 2.37}}}, "structure": {"cell": {"a": 7.76, "b": 7.838, "c": 8.261, "alpha": 89.86, "beta": 89.66, "gamma": 69.37}, "sites": [["Cs", "1a", 0, 0, 0], ["Cs", "1a", 0.0777, 0.4301, 0.4891], ["Cs", "1a", 0.4916, 1.0038, 0.7525], ["Cs", "1a", 0.5804, 0.4259, 0.2508], ["H", "1a", 0.2397, 0.8458, 0.3363], ["H", "1a", 0.3235, 0.5958, 0.931], ["H", "1a", 0.7386, 0.8449, 0.4204], ["H", "1a", 0.8412, 0.5948, 0.8315], ["Se", "1a", 0.5641, 0.4662, 0.756], ["S", "1a", 0.0051, 0.9697, 0.4954], ["S", "1a", 0.0669, 0.4643, 0.9951], ["S", "1a", 0.5092, 0.9636, 0.2577], ["O", "1a", 0.0956, 0.0252, 0.6279], ["O", "1a", 0.1479, 0.3252, 0.8731], ["O", "1a", 0.1543, 0.8042, 0.4047], ["O", "1a", 0.1978, 0.5441, 0.0606], ["O", "1a", 0.3779, 0.8788, 0.2033], ["O", "1a", 0.4012, 0.6452, 0.8595], ["O", "1a", 0.4304, 0.1094, 0.3746], ["O", "1a", 0.4641, 0.4079, 0.6057], ["O", "1a", 0.6029, 0.0144, 0.1237], ["O", "1a", 0.6561, 0.8005, 0.3525], ["O", "1a", 0.6496, 0.3038, 0.8864], ["O", "1a", 0.7089, 0.5638, 0.6965], ["O", "1a", 0.8731, 0.8861, 0.5521], ["O", "1a", 0.9239, 0.6335, 0.9051], ["O", "1a", 0.9287, 0.1121, 0.3752], ["O", "1a", 0.9698, 0.4067, 0.1224]], "relaxed_in": "r²SCAN", "starting_structure": "a calculated one from the Materials Project"}, "ground_state": {"method": "r²SCAN", "program": "dft", "energy_above_hull_meV_per_atom": 1, "magnetic_order": "none"}, "notes_on_the_results": {"notes": ["By Löwdin's projections, O11's p orbital along the axis of Vzz holds 1.34 electrons, and the two across it 1.78 each on average; O12's p orbital along the axis of Vzz holds 1.35 electrons, and the two across it 1.79 each on average; O8's p orbital along the axis of Vzz holds 1.34 electrons, and the two across it 1.78 each on average. These counts move charge from anions to cations, so they compare only between sites with like neighbours, and to about 0.03 electron. In our tests such counts followed large changes of a gradient, but not always those of about 10%.", "Where the asymmetry is near 1, Vzz's sign and axis say little."]}, "run_times": {"this_property": ["r²SCAN single point with electric field gradients (28 atoms, 90 k-points): 37 s on 16 vCPUs (Intel Xeon).", "r²SCAN single point (28 atoms, 90 k-points): 54 s on 16 vCPUs (Intel Xeon).", "Together these used 24 vCPU-minutes."]}}